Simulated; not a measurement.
{"formula": "Li6Pu2O7", "space_group": "P-1", "property": "band gap", "method": {"name": "HSE06, without phonons or spin–orbit coupling", "program": "dft", "known_error": "We have no test on such magnets, and in our tests on four magnetic dioxides of actinides HSE06 missed the measured gap by 0.3 eV on average."}, "notes": ["Whether the gap is direct is judged in the zone of the magnetic cell, which is twice as large as the crystal's primitive cell and folds its bands.", "Spin–orbit coupling, which is left out, splits a partly filled f shell, and may change this gap markedly.", "The remaining notes are on the crystal's structure and ground state.", "A partly filled 5f shell has several states in r²SCAN, and a calculation can end in one that is up to 0.1 eV per atom above the lowest, with another gap and another ranking of the magnetic orders.", "r²SCAN puts the filled 5f levels of plutonium too high and the empty ones too low, so the real gap may be much wider than r²SCAN's, as it was by 1.5 to 2 eV in our tests of three dioxides.", "r²SCAN can choose the wrong magnetic order, or give one to a crystal that really has none."], "caution": "The crystal's structure or ground state is in some doubt; see the notes after the results.", "structure": {"cell": {"a": 5.905, "b": 5.649, "c": 5.974, "alpha": 66.88, "beta": 86.46, "gamma": 85.48}, "sites": [["Li", "2i", 0.1714, 0.2116, 0.1602], ["Li", "2i", 0.1279, 0.4129, 0.6655], ["Li", "2i", 0.5286, 0.7674, 0.5724], ["Pu", "2i", 0.3321, 0.7454, 0.0585], ["O", "1a", 0, 0, 0], ["O", "2i", 0.1802, 0.4308, 0.3422], ["O", "2i", 0.34, 0.5032, 0.8378], ["O", "2i", 0.4515, -0.008, 0.2481]], "relaxed_in": "r²SCAN", "starting_structure": "a calculated one from the Open Quantum Materials Database"}, "values": {"band_gap_eV": 2.99, "gap_type": "indirect", "least_direct_gap_eV": 3.16, "band_gap_with_spin_orbit_eV": null}, "ground_state": {"method": "r²SCAN", "program": "dft", "energy_above_hull_meV_per_atom": 44, "band_gap_eV": 1.05, "band_gap_with_spin_orbit_eV": 0.97, "magnetic_order": "antiferromagnetic"}, "notes_on_the_results": {"notes": ["HSE06 with spin–orbit coupling isn't set up here for magnets. The change that the coupling makes in r²SCAN would leave a gap of 2.90 eV, but what it does to this partly filled shell there needn't hold in HSE06.", "The remaining notes are on the crystal's structure and ground state.", "The crystal's relaxation moved far from the starting structure.", "The ground state's moments on plutonium are the spins alone, without the orbital moments that spin–orbit coupling brings. The real moments on plutonium, and their order, may be quite different, or they may vanish."]}, "run_times": {"this_property": ["HSE06 single point with band energies, 2 runs (30 atoms, 24 k-points, bands at 5 k-points, spin-polarised): 25 to 26 min each on 16 vCPUs (Intel Xeon).", "PBEsol+U single point, 2 runs (30 atoms, 12 k-points, spin-polarised): 51 to 65 s each on 4 vCPUs (Intel Xeon).", "PBEsol+U search for the lowest filling of the orbitals (30 atoms, 12 k-points, spin-polarised, light settings): 5.2 min on 4 vCPUs (Intel Xeon).", "Together these used 14 vCPU-hours."]}}